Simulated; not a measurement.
{"formula": "AgAlO2", "space_group": "P6_3/mmc", "property": "point defect", "of": {"defect": "C on O's site"}, "method": {"name": "r²SCAN supercell at one k-point, searched from several starting structures in PBEsol, corrected for its size, and set against HSE06's band edges", "program": "VASP 6.6.1, with our DFT code for the band edges and the permittivity, and pydefect 0.10.1 for the correction", "known_error": "Twenty-four acceptors' levels were 0.26 eV from measured ones on average, and mostly too deep; formation energies were 0.5 eV off for Schottky and Frenkel pairs, nearly all in halides, and a like calculation of neutral oxygen vacancies was 0.8 eV off."}, "notes": ["Charges from +4 to −2 were calculated, in a supercell of 96 atoms whose images lie 10.0 Å apart. There, at one mean-value k-point, away from Γ, VASP relaxed 21 defect structures with PBEsol, and then, with r²SCAN, the best at each charge that the defect held. A relaxation stops, often at its first step in the second functional, once it is predicted to gain under 4 meV more in the first or 8 meV in the second, and that gain is counted. One that runs out of steps may have up to 50 meV left. The size correction (after Kumagai and Oba) uses a static permittivity of 8.1 to 11.0 by axis.", "Each charge's spin was chosen in PBEsol, at a k-point that splits degenerate levels, so a higher one may be the true one. Only the nearest neighbours are listed, so longer bonds may be left out. HSE06 often makes so wide a gap too narrow, by a few tenths of an eV or, in the widest, by over 2 eV, so levels may lie further from one edge or both than is given, and one just inside the true gap may be missed. The edges' error also passes into the formation energies of charged states, and of those with a shallow or localised carrier.", "The remaining notes are on the crystal's structure and ground state.", "r²SCAN puts Cu's and Ag's filled d levels too high, so such a compound's gap is typically 0.8 to 1.5 eV too narrow, and can close."], "caution": "Some of these results are doubtful; see the notes after them.", "structure": {"cell": {"a": 2.88, "c": 12.26}, "sites": [["Ag", "2c", "1/3", "2/3", 0.25], ["Al", "2a", 0, 0, 0], ["O", "4f", "1/3", "2/3", 0.0779]], "relaxed_in": "r²SCAN", "starting_structure": "a measured one from the Crystallography Open Database"}, "values": {"host_band_gap_eV": 2.84, "stable_charges": [1, 0, -1], "transition_levels": [{"charges": "+1/0", "above_valence_band_eV": 0.99, "below_conduction_band_eV": 1.85}, {"charges": "0/-1", "above_valence_band_eV": 2.33, "below_conduction_band_eV": 0.51}], "formation_energy_with_fermi_level_at_valence_band_top_eV": {"+1": 8.61, "0": 9.59, "-1": 11.92, "-2": 14.91}, "formation_energy_with_fermi_level_in_mid_gap_eV": 9.59, "growth_for_these_energies": {"chemical_potentials_from_elements_at_0_K_eV": {"C": -2.44, "O": -0.91}, "in_equilibrium_with": ["elemental Ag", "solid Al₂O₃ from the Materials Project", "solid AgAl(CO₃)₂ from our own calculations"]}, "unpaired_electrons": {"+1": 3, "0": 2, "-1": 1}, "capture_of_a_carrier": {"charge_before": 1, "captures": "electron", "zero_phonon_line_eV": 1.85, "relaxation_energy_eV": 0.23, "mean_phonon_energy_meV": 79, "huang_rhys_factor": 2.9, "classical_barrier_to_nonradiative_capture_eV": 2.83, "emission_peak_if_radiative_eV": 1.62, "emission_width_at_300_K_eV": 0.33}}, "ground_state": {"method": "r²SCAN", "program": "our DFT code", "energy_above_hull_meV_per_atom": 0, "magnetic_order": "none"}, "notes_on_the_results": {"notes": ["Aligned by the mean electrostatic potential, HSE06's valence-band top lies 0.72 eV below r²SCAN's, and its conduction-band bottom 0.23 eV above r²SCAN's, whose gap is 1.90 eV with the supercell's settings. Unless it is said below, a deep level stays put while those edges move, so its depth changes by that edge's shift.", "At a charge of −1, with one unpaired electron and 60% of the atoms' spin on one C, it has 1 Ag at 1.96 Å and 3 Al at 2.01 to 2.12 Å, where O had 3 Al at 1.92 Å and 1 Ag at 2.11 Å, and lies 0.3 Å off the site. At a charge of 0, with two unpaired electrons and 62% of the atoms' spin on one C, it has 1 Ag at 1.95 Å and 3 Al at 2.16 Å, where O had 3 Al at 1.92 Å and 1 Ag at 2.11 Å, and lies 0.3 Å off the site. At a charge of +1, with three unpaired electrons and 44% of the atoms' spin on one C, it has 1 Ag at 1.96 Å and 3 Al at 2.19 Å, where O had 3 Al at 1.92 Å and 1 Ag at 2.11 Å, and lies 0.3 Å off the site.", "By these energies the crystal can't form from O₂ at 1000 K and 1 bar (−1.10 eV for O), so the growth that needs the least of that gas is taken, whether or not it is the best.", "At a charge of +1 the defect can capture an electron from the conduction-band bottom, which frees 1.85 eV. The atoms then move, by 0.6 amu^½ Å in mass-weighted distance, and give 0.23 eV to phonons, so the emission peaks at 1.62 eV. Of that relaxation, 0.13 eV is the correction for the cell's size, mostly for the ions' polarisation beyond it. The motion and its forces are only those within the cell. By the forces that set off that motion, the phonons' mean energy is 79 meV, and so the Huang–Rhys factor is 2.9. That makes the band 0.32 eV wide at half its height in the cold, and 0.33 eV at 300 K. The two states' parabolas cross 2.8 eV up, which is the classical barrier to capture without light. Any error in HSE06's gap passes into these energies. Stiff modes rule the phonons' mean energy, so the Huang–Rhys factor is a lower bound. In our tests in GaN, this method's emission peaks were 0.15 to 0.9 eV too low.", "These numbers aren't settled, and are only for information. With the Fermi level at the valence-band top, the formation energy came out at 9.11 eV at a charge of +2.", "With the Fermi level at the valence-band top, the formation energy is 11.66 eV at a charge of +4. By these runs that charge is never stable, and in a larger cell the defect may not keep it."]}, "run_times": {"this_property": ["Our DFT code, r²SCAN single point (8 atoms, 128 k-points): 5 s on 4 vCPUs (AMD EPYC).", "Our DFT code, HSE06 single point with band energies (8 atoms, 128 k-points, bands at 2 k-points): 14 s on 16 vCPUs (AMD EPYC).", "Our DFT code, r²SCAN single point with band energies (8 atoms, 300 k-points, bands at 4 k-points): 5 s on 4 vCPUs (AMD EPYC).", "Our DFT code, r²SCAN DFPT Γ-point phonons, permittivity and Born charges with their ground state (8 atoms, 300 k-points, further k-points of its own for the field's response): 13 s on 16 vCPUs (AMD EPYC).", "pydefect, finite-size charge corrections, 31 runs: 2 to 3 s each on 4 vCPUs, summing to 71 s.", "Its runs, timed or not, include those on the perfect crystal, and any on an element, but not those behind its hull of competing phases."]}}